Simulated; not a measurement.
{"formula": "Sc2Ni2Ge", "space_group": "C2/c", "property": "relaxed structure and formation energy", "method": {"name": "r²SCAN", "program": "dft", "known_error": "On alloys and other crystals with few anions or none in our tests, it missed measured formation enthalpies by 0.05 eV per atom and volumes by 1.5% on average. Its competing phases and elements may have used any of our builds. Put on one zero, their energies agreed within 0.13 meV per atom in nine of ten, but about one magnetic run in fifty ended in another state."}, "notes": ["A learned potential took the relaxation's first steps, and DFT finished it. No distortion of lower symmetry was looked for, except any that an order of spins or orbitals brings, so the crystal may be unstable against one.", "The hull is built from a list of measured and predicted phases of these elements, in the same method. Most of those were relaxed by a learned potential and then loosely by DFT, which in a few left the potential's cell as it was.", "In our tests the cohesive energies of 22 transition metals missed by 0.4 eV per atom on average, and a compound carries its elements' errors in proportion.", "The states at the Fermi level are averaged over about 0.1 eV.", "The formation energy is relative to hcp Sc (ferromagnetic in r²SCAN, unlike the real metal; the moments lower that metal by about 40 meV per Sc atom), ferromagnetic fcc Ni and diamond Ge."], "structure": {"cell": {"a": 8.767, "b": 5.07, "c": 7.252, "beta": 104.62}, "sites": [["Sc", "8f", 0.1511, 0.1461, 0.1505], ["Ni", "8f", 0.1332, 0.3651, 0.4974], ["Ge", "4e", 0, 0.6667, 0.25]], "relaxed_in": "r²SCAN", "before_relaxation": {"source": "a calculated one from the Alexandria database", "space_group": "C2/c", "cell": {"a": 8.874, "b": 5.116, "c": 7.267, "beta": 105.09}, "sites": [["Sc", "8f", 0.1523, 0.1445, 0.1512], ["Ni", "8f", 0.1327, 0.3662, 0.4961], ["Ge", "4e", 0, 0.6757, 0.25]]}}, "values": {"formation_energy_eV_per_atom": -0.665, "energy_above_hull_meV_per_atom": 45, "cohesive_energy_eV_per_atom": 4.91, "band_gap_eV": 0.0, "states_at_fermi_level_per_eV_per_atom": 0.59, "unenhanced_sommerfeld_coefficient_mJ_per_K2_per_mol_of_atoms": 1.39, "density_g_per_cm3": 5.96, "volume_Å3_per_atom": 15.59, "magnetic_order": "none", "dimensions_of_bonding": 3, "is_polar": false, "nearest_neighbours_Å": {"Ni–Ni": 2.35, "Ni–Ge": 2.41, "Sc–Ni": 2.69}, "neighbours": {"Sc": "6 Ni at 2.69 to 2.81 Å, 4 Ge at 2.94 to 3.12 Å and 5 Sc at 3.20 to 3.33 Å", "Ni": "2 Ni at 2.35 and 2.72 Å, 2 Ge at 2.41 and 2.42 Å and 6 Sc at 2.69 to 2.81 Å", "Ge": "4 Ni (2 at 2.41 and 2 at 2.42 Å) and 8 Sc at 2.94 to 3.12 Å [distorted icosahedron]"}, "lowest_mixture_of_other_formulas": [{"formula": "ScNi2", "space_group": "Fd-3m", "share_of_atoms": 0.429, "formation_energy_eV_per_atom": -0.488, "structure_is_from": "the Materials Project"}, {"formula": "ScNiGe", "space_group": "Pnma", "share_of_atoms": 0.343, "formation_energy_eV_per_atom": -0.849, "structure_is_from": "the Materials Project"}, {"formula": "Sc5Ge3", "space_group": "P6_3/mcm", "share_of_atoms": 0.229, "formation_energy_eV_per_atom": -0.919, "structure_is_from": "the Materials Project"}], "energy_above_that_mixture_meV_per_atom": 45}, "notes_on_the_results": {"notes": ["Learned potentials relaxed some other structures of this formula and put them higher, and DFT didn't calculate them. The nearest is in space group P4/mbm, and is estimated to lie about 90 meV per atom higher.", "The relaxed crystal is itself among the listed phases, one from Alexandria.", "No lower state came from starting with parallel or opposed spins."]}, "run_times": {"relaxation_and_ground_state": ["The learned potential PET-OMat, first guess at the structure, which DFT may not use (10 atoms): 10 s on 4 vCPUs (Intel Xeon).", "r²SCAN single point, 2 runs (10 atoms): 14 s (240 k-points, light settings) and 17 s (72 k-points, spin-polarised) on 4 vCPUs (AMD EPYC).", "r²SCAN single point, 9 runs: from 9 s (10 atoms, 240 k-points, spin-polarised, light settings) to 23 s (20 atoms, 120 k-points, spin-polarised, light settings) on 16 vCPUs (AMD EPYC), summing to 2.2 min.", "r²SCAN relaxation (10 atoms, 240 k-points, 7 steps): 14 s on 16 vCPUs (AMD EPYC).", "r²SCAN single point with band energies (10 atoms, 300 k-points, bands at 399 k-points): 11 s on 16 vCPUs (AMD EPYC).", "Together these used 45 vCPU-minutes."]}}